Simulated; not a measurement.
{"formula": "Er2SiO4S", "space_group": "Cmce", "property": "orbital make-up of the electronic states", "method": {"name": "r²SCAN, with Löwdin's projections of the states", "program": "our DFT code", "known_error": "In our tests on 61 crystals, our DFT code and VASP agreed within 0.05 eV on a centre and 1 point on a share nine times in ten, but another choice of orbitals often changes a share by 10 to 60% of itself, and typically moves a centre by 0.1 eV, or by 0.3 for an early metal's d and 0.7 for a metal's p."}, "notes": ["Our DFT code projects the states on free atoms' orbitals, made orthogonal by Löwdin's method, and our own script averages over energy, so counts and shares are approximate.", "A shell's centre is the mean energy of the middle 80% of its filled states, over all its element's atoms, and its marks are the means around their 10% and 90% points. Its count includes its share of the bonds, so a formally empty shell has one too.", "What a shell has below the lowest energy that is counted, as in the 2s bands of N, O and F, is left out, so its count can be short.", "Energies are from the valence-band top, and states are counted down to −12 eV. A shell may have gaps between its marks, so its centre is a mean and needn't be a level. Weight in a distant band can pull a mark far out, and the centre too.", "The shares of the highest filled and the lowest empty state are means over any states that are degenerate with them. Those within 0.3 eV can differ, since a flatter band nearby can outweigh that state.", "The rest of the states lies in shells that aren't named, such as most elements' outer s, or in no orbital, as between the atoms. Most metals' empty p shells aren't projected on, so their neighbours' counts and shares take in part of that weight.", "The d shell of Er is wide enough to take in part of the neighbours' states, so its weight in the filled states can be too high.", "The remaining notes are on the crystal's structure and ground state.", "Er is calculated as trivalent, with its 4f electrons held in the core, so their moment and levels are left out. Its PAW file is pslibrary's, regenerated with an added f projector that was set by agreement with VASP.", "The gap in r²SCAN is usually too narrow, but the 4f levels that are left out, above all Pr's and Tb's, can really lie inside a wide gap, and make the real one narrower still."], "structure": {"cell": {"a": 10.639, "b": 12.254, "c": 6.8}, "sites": [["Er", "8e", 0.25, 0.0604, 0.25], ["Er", "8f", 0, 0.1727, 0.5222], ["Si", "8e", 0.25, 0.3138, 0.25], ["O", "16g", 0.1268, 0.2359, 0.2632], ["O", "16g", 0.225, 0.1063, 0.5638], ["S", "8f", 0, 0.0083, 0.2462]], "relaxed_in": "r²SCAN", "starting_structure": "a calculated one from the Materials Project"}, "values": {"filled_shells": {"Er 5d": {"electrons_per_atom": 1.3, "centre_eV": -4.69, "lower_mark_eV": -8.6, "upper_mark_eV": -1.7}, "Si 3p": {"electrons_per_atom": 0.9, "centre_eV": -6.7, "lower_mark_eV": -7.4, "upper_mark_eV": -5.3}, "O 2p": {"electrons_per_atom": 5.0, "centre_eV": -5.13, "lower_mark_eV": -7.5, "upper_mark_eV": -3.5}, "S 3p": {"electrons_per_atom": 4.8, "centre_eV": -1.96, "lower_mark_eV": -3.5, "upper_mark_eV": -0.9}}, "shares_within_0.3_eV_of_the_valence_band_top_percent": {"S 3p": 84, "Er 5d": 11, "O 2p": 2, "the rest": 3}, "shares_within_0.3_eV_of_the_conduction_band_bottom_percent": {"Er 5d": 79, "O 2p": 9, "Si 3p": 1, "S 3p": 1, "the rest": 10}, "shares_of_the_highest_filled_state_percent": {"S 3p": 88, "Er 5d": 7, "O 2p": 2, "the rest": 3}, "shares_of_the_lowest_empty_state_percent": {"Er 5d": 82, "O 2p": 10, "the rest": 8}}, "ground_state": {"method": "r²SCAN", "program": "our DFT code", "energy_above_hull_meV_per_atom": 3, "magnetic_order_without_4f_moments": "none"}, "run_times": {"this_property": ["Our DFT code, r²SCAN single point with density of states (32 atoms, 36 k-points, 392-point k-mesh for the density of states): 48 s on 16 vCPUs (AMD EPYC)."]}}